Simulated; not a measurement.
{"formula": "KLi3Fe(C2O4)3", "space_group": "C2/c", "property": "band gap and magnetic moments under pressure", "method": {"name": "r²SCAN+U (U = 2.5 eV on Fe), from cells of slightly less and more volume with the shape and atoms relaxed, at 0 K", "program": "dft", "known_error": "In our tests of r²SCAN on nine mostly stiff crystals without moments, the gap's dE/d ln V was on average 1.0 eV from the measured one and its dE/dP 7 meV per GPa, though a soft crystal's error per GPa can be many times that, and those tests say nothing of a magnet's slopes."}, "notes": ["The remaining notes are on the crystal's structure and ground state.", "The crystal's structure is within 0.1 Å of space group R-3c.", "In our tests on oxides, the gap in r²SCAN with a U missed measured ones by 0.5 eV on average, and was about as often too wide as too narrow.", "r²SCAN+U can choose the wrong magnetic order, or give one to a crystal that really has none.", "With a U, an order of the d orbitals can distort a crystal far more than it really does."], "caution": "The crystal's structure or ground state is in some doubt; see the notes after the results.", "structure": {"cell": {"a": 11.989, "b": 11.358, "c": 8.3, "beta": 94.59}, "sites": [["K", "4c", 0.25, 0.25, 0], ["Li", "4e", 0, 0.7216, 0.25], ["Li", "8f", 0.2342, 0.0144, 0.719], ["Fe", "4e", 0, 0.2506, 0.25], ["C", "8f", 0.0645, 0.4951, 0.2568], ["C", "8f", 0.0918, 0.1628, 0.5577], ["C", "8f", 0.1501, 0.0927, 0.4292], ["O", "8f", 0.0129, 0.2307, 0.5074], ["O", "8f", 0.1118, 0.3958, 0.2484], ["O", "8f", 0.1142, 0.4091, 0.7749], ["O", "8f", 0.1253, 0.1486, 0.7024], ["O", "8f", 0.1295, 0.1234, 0.283], ["O", "8f", 0.2137, 0.0107, 0.4755]], "relaxed_in": "r²SCAN+U (U = 2.5 eV on Fe)", "starting_structure": "a calculated one from the Materials Cloud three-dimensional crystals database, as copied in the data set Massive Atomic Diversity"}, "values": {"gap_slope_with_pressure_meV_per_GPa": -78.8, "gap_slope_with_log_volume_eV": 2.99, "least_direct_gap_slope_with_log_volume_eV": 2.98, "log_moment_slope_with_log_volume": 0.0, "hydrostatic_bulk_modulus_GPa": 38.0}, "ground_state": {"method": "r²SCAN+U", "program": "dft", "energy_above_hull_meV_per_atom": 61, "band_gap_eV": 2.13, "magnetic_order": "ferromagnetic", "kind_of_order_is_decided_in_this_method": false}, "notes_on_the_results": {"notes": ["With 2% less and more volume (steps of 0.02 in ln V), and the shape and atoms relaxed, in the same magnetic order, the pressure changes by +0.80 and −0.72 GPa, which is a bulk modulus of 38.0 GPa. Each 1% of volume changes a by 0.36%, b by 0.29% and c by 0.35%, and the angles too.", "The r²SCAN+U gap changes by −61 meV when squeezed and by +59 meV when stretched, so dE/d ln V is 2.99 eV and dE/dP is −78.8 meV per GPa.", "The least direct gap changes by −61 meV when squeezed and by +59 meV when stretched, so its dE/d ln V is 2.98 eV and its dE/dP is −78.5 meV per GPa.", "The integral of the spin density's size, which is 0.18 μB per atom, changes by 0.00% when squeezed and by 0.00% when stretched, so d ln m/d ln V is 0.00. The net moment doesn't change.", "The remaining notes are on the crystal's structure and ground state.", "The crystal's relaxation began in space group R-3c with 46 atoms in the primitive cell, and didn't keep that symmetry.", "The magnetic order is undecided, since the lowest states are too close to rank with confidence. The spins lie 7.0 Å or more apart and hardly couple, so they would be paramagnetic at all but the lowest temperatures."]}, "run_times": {"this_property": ["r²SCAN+U relaxation in a fixed cell, 7 runs (46 atoms, 96 k-points, spin-polarised): from 63 s (1 step) to 4.0 min (8 steps) on 16 vCPUs (AMD EPYC), summing to 19 min.", "r²SCAN+U single point with band energies, 3 runs (46 atoms, 96 k-points, spin-polarised): from 43 s (bands at 16 k-points) to 68 s (bands at 36 k-points) on 16 vCPUs (AMD EPYC), summing to 2.8 min.", "Together these used 5.9 vCPU-hours."]}}